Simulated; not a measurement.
{"formula": "In2Sn7", "space_group": "P-31m", "property": "electric field gradients and quadrupole couplings", "method": {"name": "r²SCAN", "program": "dft", "known_error": "In our tests on 74 crystals, 83 quadrupole couplings of various elements lay typically 10% from the measured ones, and within 25% four times in five, though small ones can be far off."}, "notes": ["The gradients are for atoms at rest. Vzz is the tensor's principal value of largest size. A coupling is the size of eQVzz/h, for the isotope's tabulated quadrupole moment Q (Stone, IAEA, INDC(NDS)-0833, 2021). A site's number counts its element's sites in the structure's order.", "Spin–orbit coupling is left out, which can move the gradients at and beside In and Sn. In our tests it moved some heavy elements' by next to nothing, and Bi's in Bi₂Se₃ by over half.", "The remaining notes are on the crystal's structure and ground state.", "r²SCAN puts grey tin, the reference for Sn, about 0.1 eV per atom too far below white tin, the metal (against the real difference in Mehl et al., arXiv:2010.07168). So a metal's formation energy can be about 0.1 eV too high for each Sn atom, as our fit to measured intermetallics also finds, with a wide scatter. That changes its energy above the hull only where elemental Sn is a competing phase."], "caution": "Some of these results are doubtful; see the notes after them.", "structure": {"cell": {"a": 5.816, "c": 8.353}, "sites": [["In", "2c", "1/3", "2/3", 0], ["Sn", "1a", 0, 0, 0], ["Sn", "6k", 0.3314, 0, 0.3346]], "relaxed_in": "r²SCAN", "starting_structure": "a calculated one from the Alexandria database"}, "values": {"sites": {"In": {"Vzz_1e21_V_per_m2": 0.83, "asymmetry": 0.0, "Vzz_axis": "along c", "isotope": "115In", "quadrupole_coupling_size_MHz": 15.5, "highest_NQR_line_MHz": 2.58}, "Sn1": {"Vzz_1e21_V_per_m2": 1.99, "asymmetry": 0.0}, "Sn2": {"Vzz_1e21_V_per_m2": null}}}, "ground_state": {"method": "r²SCAN", "program": "dft", "energy_above_hull_meV_per_atom": 184, "magnetic_order": "none"}, "notes_on_the_results": {"notes": ["In 10²¹ V/m², Vzz comes out as −0.45 (asymmetry 0.29) at Sn2. That isn't given as a value, since it changes much with the k-points.", "At In, a coarser mesh of k-points changes the gradient by 18%.", "By Löwdin's projections, In's p orbital along the axis of Vzz holds 0.55 electrons, and the two across it 0.56 each on average. These counts move charge from anions to cations, so they compare only between sites with like neighbours, and to about 0.03 electron. In our tests an imbalance of under 0.2 electron followed the gradient poorly.", "At Sn1, a coarser mesh of k-points may change the gradient by up to a quarter, or by 0.04 × 10²¹ V/m² where it is small."]}, "run_times": {"this_property": ["r²SCAN single point with electric field gradients, 2 runs (9 atoms): 9 s (968 k-points) and 14 s (1,536 k-points) on 16 vCPUs (AMD EPYC).", "r²SCAN single point (9 atoms, 384 k-points): 23 s on 4 vCPUs (AMD EPYC).", "Together these used 7.7 vCPU-minutes."]}}